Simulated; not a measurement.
{"formula": "CuAlO2", "space_group": "P6_3/mmc", "property": "point defect", "of": {"defect": "interstitial Al"}, "method": {"name": "r²SCAN supercell at one k-point, searched from several starting structures in PBEsol, corrected for its size, and set against HSE06's band edges", "program": "VASP 6.6.1, with our DFT code for the band edges and the permittivity, and pydefect 0.10.1 for the correction", "known_error": "This sort of defect wasn't checked systematically, but donors' levels deeper than 0.1 eV were 0.4 eV from measured ones on average, and anion vacancies' 0.6 eV; formation energies were 0.5 eV off for Schottky and Frenkel pairs, nearly all in halides, and a like calculation of neutral oxygen vacancies was 0.8 eV off."}, "notes": ["Charges from +3 to −3 were calculated, in a supercell of 96 atoms whose images lie 9.9 Å apart. There, at one mean-value k-point, away from Γ, VASP relaxed 19 defect structures with PBEsol, and then, with r²SCAN, the best at each charge that the defect held. A relaxation stops, often at its first step in the second functional, once it is predicted to gain under 4 meV more in the first or 8 meV in the second, and that gain is counted. One that runs out of steps may have up to 50 meV left. The size correction (after Kumagai and Oba) uses a static permittivity of 6.7 to 10.2 by axis.", "O₂ is taken as no richer than at 1000 K and 1 bar, and all else is at 0 K.", "The remaining notes are on the crystal's structure and ground state.", "r²SCAN puts Cu's and Ag's filled d levels too high, so such a compound's gap is typically 0.8 to 1.5 eV too narrow, and can close."], "caution": "Some of these results are doubtful; see the notes after them.", "values": {"host_band_gap_eV": 3.49, "stable_charges": [3, 2, 1, 0, -1], "transition_levels": [{"charges": "+3/+2", "above_valence_band_eV": 1.28, "below_conduction_band_eV": 2.21}, {"charges": "+2/+1", "above_valence_band_eV": 1.74, "below_conduction_band_eV": 1.75}, {"charges": "+1/0", "above_valence_band_eV": 2.65, "below_conduction_band_eV": 0.85}, {"charges": "0/-1", "above_valence_band_eV": 3.09, "below_conduction_band_eV": 0.41}], "formation_energy_with_fermi_level_at_valence_band_top_eV": {"+3": 4.33, "+2": 5.61, "+1": 7.36, "0": 10.0, "-1": 13.09, "-2": 16.77}, "formation_energy_with_fermi_level_in_mid_gap_eV": 9.1, "growth_for_these_energies": {"favours_the_defect": "most", "chemical_potentials_from_elements_at_0_K_eV": {"Al": -5.64}, "in_equilibrium_with": ["elemental Cu", "solid Al₂O₃ from the Materials Project"]}, "opposite_growth": {"chemical_potentials_from_elements_at_0_K_eV": {"Al": -6.28}, "in_equilibrium_with": ["solid Al₂O₃ from the Materials Project", "solid CuO from the Materials Project"], "adds_to_formation_energy_eV": 0.64}, "unpaired_electrons": {"+3": 0, "+2": 1, "+1": 0, "0": 1, "-1": 0}, "capture_of_a_carrier": {"charge_before": 2, "captures": "electron", "zero_phonon_line_eV": 1.75, "relaxation_energy_eV": 0.45, "mean_phonon_energy_meV": null, "huang_rhys_factor": null, "classical_barrier_to_nonradiative_capture_eV": null, "emission_peak_if_radiative_eV": 1.3, "emission_width_at_300_K_eV": 0.39}}, "structure": {"cell": {"a": 2.845, "c": 11.295}, "sites": [["Cu", "2c", "1/3", "2/3", 0.25], ["Al", "2a", 0, 0, 0], ["O", "4f", "1/3", "2/3", 0.0853]], "relaxed_in": "r²SCAN", "starting_structure": "a measured one from the Crystallography Open Database"}, "ground_state": {"method": "r²SCAN", "program": "our DFT code", "energy_above_hull_meV_per_atom": 0, "magnetic_order": "none"}, "notes_on_the_results": {"notes": ["Aligned by the mean electrostatic potential, HSE06's valence-band top lies 0.86 eV below r²SCAN's, and its conduction-band bottom 0.35 eV above r²SCAN's, whose gap is 2.28 eV with the supercell's settings. Unless it is said below, a deep level stays put while those edges move, so its depth changes by that edge's shift.", "At a charge of +3, it has 3 O at 1.76 Å, and one Al atom has moved 1.5 Å away from it. At a charge of +2, with one unpaired electron and 63% of the atoms' spin on six Cu and two Al, it has 3 O at 1.78 Å, and one Al atom has moved 1.5 Å away from it. At a charge of +1, it has 3 O at 1.83 to 2.01 Å. At a charge of 0, with one unpaired electron and 41% of the atoms' spin on two Cu, it has 2 O at 1.86 Å, and 2 Cu atoms have moved 0.7 Å away from it. At a charge of −1, it has 2 O at 1.88 Å, and 2 Cu atoms have moved 0.7 Å away from it.", "From its element at 0 K, whatever else that would form, it costs 5.64 eV less.", "At a charge of +2 the defect can capture an electron from the conduction-band bottom, which frees 1.75 eV. The atoms then rearrange, by 14.0 amu^½ Å in mass-weighted distance, and give 0.45 eV to phonons, so the emission peaks at 1.30 eV. Of that relaxation, 0.09 eV is the correction for the cell's size, mostly for the ions' polarisation beyond it. The motion and its forces are only those within the cell. An atom moves by 1.5 Å or more, so that distance is too long if a like site lies nearer. By the forces that set off that motion, the phonons' mean energy is 38 meV, and so the Huang–Rhys factor is 12. That makes the band 0.31 eV wide at half its height in the cold, and 0.39 eV at 300 K. The two states' parabolas cross 0.92 eV up, which is the classical barrier to capture without light. Any error in HSE06's gap passes into these energies. One pair of parabolas doesn't describe so long a move, so the phonons' energy, the Huang–Rhys factor and the barrier can't be trusted. In our tests in GaN, this method's emission peaks were 0.15 to 0.9 eV too low.", "These numbers aren't settled, and are only for information. With the Fermi level at the valence-band top, the formation energy came out at 20.76 eV at a charge of −3.", "The size correction reaches 2.1 eV, so the energy at a charge of +3 is less sure. Each charge's spin was chosen at a k-point that splits degenerate levels, and in PBEsol unless another came close there, so a higher one may be the true one. Only its likeliest places were calculated, so a lower one may have been missed. Only the nearest neighbours are listed, so longer bonds may be left out. HSE06 often makes so wide a gap too narrow, by a few tenths of an eV or, in the widest, by over 2 eV, so levels may lie further from one edge or both than is given, and one just inside the true gap may be missed. The edges' error also passes into the formation energies of charged states, and of those with a shallow or localised carrier."]}, "run_times": {"this_property": ["Our DFT code, r²SCAN single point (8 atoms, 128 k-points): 3 s on 4 vCPUs (AMD EPYC 9R45).", "Our DFT code, HSE06 single point with band energies (8 atoms, 128 k-points, bands at 4 k-points): 19 s on 16 vCPUs (Intel Xeon).", "Our DFT code, r²SCAN single point with band energies (8 atoms, 300 k-points, bands at 4 k-points): 5 s on 4 vCPUs (Intel Xeon 6975P-C).", "Our DFT code, r²SCAN DFPT Γ-point phonons, permittivity and Born charges with their ground state (8 atoms, 300 k-points, further k-points of its own for the field's response): 28 s on 4 vCPUs (AMD EPYC 9R45).", "pydefect, finite-size charge corrections, 25 runs: 2 to 3 s each on 4 vCPUs, summing to 56 s.", "Its runs, timed or not, include those on the perfect crystal, and any on an element, but not those behind its hull of competing phases."]}}